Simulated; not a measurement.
{"formula": "NaCe3GeS7", "space_group": "P6_3", "property": "electric field gradients and quadrupole couplings", "method": {"name": "r²SCAN", "program": "dft", "known_error": "In our tests on 74 crystals, none a known magnet or with a U, 83 quadrupole couplings lay typically 10% from the measured ones, but small ones can be far off, and in four salts with nearly degenerate d orbitals Fe's Mössbauer splittings were mostly 1.6 to 3 times too large."}, "notes": ["The gradients are for atoms at rest. Vzz is the tensor's principal value of largest size. A coupling is the size of eQVzz/h, for the isotope's tabulated quadrupole moment Q (Stone, IAEA, INDC(NDS)-0833, 2021). A site's number counts its element's sites in the structure's order.", "Spin–orbit coupling is left out, which can move the gradients at and beside Ce. In our tests it moved some heavy elements' by next to nothing, and Bi's in Bi₂Se₃ by over half.", "The gradients are those of the magnetic state, whose order, uneven filling of the orbitals or slight distortion can give a site a gradient or an asymmetry that the structure's symmetry forbids. Where it makes a site's atoms differ, the largest is given. An NQR line leaves out the hyperfine field of that order, which would split it.", "The remaining notes are on the crystal's structure and ground state.", "r²SCAN leaves the 4f electron of trivalent Ce at the Fermi level, which can make an insulator a metal. A partly filled 4f shell has several states in r²SCAN, and a calculation can end in one that is up to 0.1 eV per atom above the lowest.", "r²SCAN can choose the wrong magnetic order, or give one to a crystal that really has none."], "caution": "Some of these results are doubtful; see the notes after them.", "values": {"sites": {"Na": {"Vzz_1e21_V_per_m2": 0.41, "asymmetry": 0.0, "Vzz_axis": "along c (towards a neighbouring Na)", "isotope": "23Na", "quadrupole_coupling_size_MHz": 1.02, "highest_NQR_line_MHz": 0.51}, "Ce": {"Vzz_1e21_V_per_m2": null}, "Ge": {"Vzz_1e21_V_per_m2": -2.08, "asymmetry": 0.0, "isotope": "73Ge", "quadrupole_coupling_size_MHz": 9.86, "highest_NQR_line_MHz": 1.64}, "S1": {"Vzz_1e21_V_per_m2": 13.8, "asymmetry": 0.0, "isotope": "33S", "quadrupole_coupling_size_MHz": 23.1, "highest_NQR_line_MHz": 11.6}, "S2": {"Vzz_1e21_V_per_m2": -2.04, "asymmetry": 0.85, "isotope": "33S", "quadrupole_coupling_size_MHz": 3.42, "highest_NQR_line_MHz": 1.9}, "S3": {"Vzz_1e21_V_per_m2": 13.6, "asymmetry": 0.05, "isotope": "33S", "quadrupole_coupling_size_MHz": 22.9, "highest_NQR_line_MHz": 11.5}}}, "structure": {"cell": {"a": 10.347, "c": 5.877}, "sites": [["Na", "2a", 0, 0, 0], ["Ce", "6c", 0.1278, 0.3603, 0.2699], ["Ge", "2b", "1/3", "2/3", 0.8541], ["S", "2b", "1/3", "2/3", 0.4815], ["S", "6c", 0.0907, 0.2562, 0.748], ["S", "6c", 0.1081, 0.587, 0.0053]], "relaxed_in": "r²SCAN", "starting_structure": "a calculated one from the Materials Project"}, "ground_state": {"method": "r²SCAN", "program": "dft", "energy_above_hull_meV_per_atom": 2, "magnetic_order": "ferromagnetic", "kind_of_order_is_decided_in_this_method": false}, "notes_on_the_results": {"notes": ["In 10²¹ V/m², Vzz comes out as +6.75 (asymmetry 0.99) at Ce. That isn't given as a value, since the f shell may be partly filled, and this calculation can't be relied on for which of its orbitals are filled.", "Where the asymmetry is near 1, Vzz's sign and axis say little.", "The remaining notes are on the crystal's structure and ground state.", "The magnetic order is undecided, since the lowest states are too close to rank with confidence.", "Beside the open 4f shell of trivalent Ce, the gap in r²SCAN usually opens at the 4f levels, and one of this size was typically a third of HSE06's in our tests."]}, "run_times": {"this_property": ["r²SCAN single point with electric field gradients (24 atoms, 112 k-points, spin-polarised): 21 min on 16 vCPUs (AMD EPYC)."]}}